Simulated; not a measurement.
{"formula": "Ba2GaSnS5", "space_group": "Cmc2_1", "property": "Bader charges", "method": {"name": "r²SCAN+rVV10, with Bader's analysis of the density", "program": "our DFT code", "known_error": "In our tests on over 100 crystals, our DFT code's and VASP's mean charges of an element differed by 0.01 e in the median, and by about 0.3 e at most, in perchlorates, where our DFT code's match a calculation with all the electrons."}, "notes": ["Sites are numbered by element in the order of the structure's list, and are given only where an element's atoms differ by 0.05 e or more.", "A Bader charge is not an oxidation state: in a salt it's usually smaller, and in an alloy it also counts how the atoms share the space.", "Our own script averages the atoms' charges, and gives any maximum of the density on a bond between two like atoms of a non-metal or metalloid to those atoms.", "Electrons between the atoms, as in an electride, count as an atom's unless the density has a maximum there.", "The values leave out spin–orbit coupling."], "structure": {"cell": {"a": 4.093, "b": 18.176, "c": 12.395}, "sites": [["Ba", "4a", 0, 0.1146, 0], ["Ba", "4a", 0, 0.1261, 0.374], ["Ga", "4a", 0, 0.4374, 0.2454], ["Sn", "4a", 0, 0.214, 0.6607], ["S", "4a", 0, 0.0472, 0.6485], ["S", "4a", 0, 0.288, 0.0226], ["S", "4a", 0, 0.3149, 0.3052], ["S", "4a", 0, 0.3507, 0.6847], ["S", "4a", 0, 0.4987, 0.4018]], "relaxed_in": "r²SCAN+rVV10", "starting_structure": "a calculated one from the Alexandria database"}, "values": {"mean_charges_e": {"Ba": 1.48, "Ga": 1.26, "Sn": 1.34, "S": -1.11}, "charges_of_unlike_sites_e": {"S1": -1.0, "S2": -1.12, "S3": -1.06, "S4": -1.2, "S5": -1.18}, "mean_basin_volumes_Å3": {"Ba": 25.7, "Ga": 13.1, "Sn": 18.2, "S": 29.5}}, "ground_state": {"method": "r²SCAN+rVV10", "program": "our DFT code", "energy_above_hull_meV_per_atom": 65, "magnetic_order": "none"}, "run_times": {"this_property": ["Our DFT code, r²SCAN+rVV10 single point with Bader charges (18 atoms, 192 k-points): 36 s on 16 vCPUs (AMD EPYC)."]}}